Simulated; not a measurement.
{"formula": "Zr4C2SbSe", "space_group": "P-6m2", "property": "relaxed structure and formation energy", "method": {"name": "r²SCAN", "program": "dft", "known_error": "On compounds other than oxides and halides in our tests, it missed measured formation enthalpies by 0.06 eV per atom and volumes by 1.6% on average. Its competing phases and elements may have used any of our builds. Put on one zero, their energies agreed within 0.13 meV per atom in nine of ten, but about one magnetic run in fifty ended in another state."}, "notes": ["A learned potential took the relaxation's first steps, and DFT finished it. No distortion of lower symmetry was looked for, except any that an order of spins or orbitals brings, so the crystal may be unstable against one.", "The values with spin–orbit coupling rest on a further run, with no atom moved. All the others leave it out.", "The hull is built from a list of measured and predicted phases of these elements, in the same method. Most of those were relaxed by a learned potential and then loosely by DFT, which in a few left the potential's cell as it was.", "In our tests the cohesive energies of 22 transition metals missed by 0.4 eV per atom on average, and a compound carries its elements' errors in proportion.", "The states at the Fermi level are averaged over about 0.1 eV.", "A label such as Zr1 counts that element's sites, in the structure's order.", "Our list of phases has no other structure of this formula, so none was compared."], "values": {"formation_energy_eV_per_atom": -1.146, "energy_above_hull_meV_per_atom": 8, "cohesive_energy_eV_per_atom": 6.53, "band_gap_eV": 0.0, "states_at_fermi_level_per_eV_per_atom": 0.37, "unenhanced_sommerfeld_coefficient_mJ_per_K2_per_mol_of_atoms": 0.88, "density_g_per_cm3": 7.08, "volume_Å3_per_atom": 17.28, "magnetic_order": "none", "formation_energy_with_spin_orbit_eV_per_atom": -1.146, "band_gap_with_spin_orbit_eV": 0.0, "states_at_fermi_level_with_spin_orbit_per_eV_per_atom": 0.37, "dimensions_of_bonding": 3, "is_polar": false, "nearest_neighbours_Å": {"Zr–C": 2.34, "Zr–Se": 2.79, "Zr–Sb": 3.02}, "neighbours": {"Zr1": "3 C at 2.34 Å, 3 Se at 2.79 Å and 9 Zr (3 at 3.14 and 6 at 3.47 Å) [ZrC₃Se₃ octahedron, angles 77 to 96°]", "Zr2": "3 C at 2.35 Å, 3 Sb at 3.02 Å and 9 Zr (3 at 3.14 and 6 at 3.47 Å)", "C": "6 Zr (3 at 2.34 and 3 at 2.35 Å)", "Sb": "6 Zr at 3.02 Å and 6 Sb at 3.47 Å [distorted anticuboctahedron]", "Se": "6 Zr at 2.79 Å"}, "lowest_mixture_of_other_formulas": [{"formula": "Zr2CSe", "space_group": "P6_3/mmc", "share_of_atoms": 0.5, "formation_energy_eV_per_atom": -1.39, "structure_is_by_analogy": true}, {"formula": "Zr3C2Sb", "space_group": "P6_3/mmc", "share_of_atoms": 0.375, "formation_energy_eV_per_atom": -0.952, "structure_is_from": "OQMD"}, {"formula": "ZrSb", "space_group": "Cmcm", "share_of_atoms": 0.125, "formation_energy_eV_per_atom": -0.814, "structure_is_from": "the Materials Project"}], "energy_above_that_mixture_meV_per_atom": 8}, "structure": {"cell": {"a": 3.471, "c": 13.253}, "sites": [["Zr", "2g", 0, 0, 0.353], ["Zr", "2h", "1/3", "2/3", 0.1702], ["C", "2i", "2/3", "1/3", 0.2622], ["Sb", "1a", 0, 0, 0], ["Se", "1d", "1/3", "2/3", 0.5]], "relaxed_in": "r²SCAN", "before_relaxation": {"source": "a calculated one from the Open Quantum Materials Database", "space_group": "P-6m2", "cell": {"a": 3.465, "c": 13.386}, "sites": [["Zr", "2g", 0, 0, 0.3537], ["Zr", "2h", "1/3", "2/3", 0.171], ["C", "2i", "2/3", "1/3", 0.2623], ["Sb", "1a", 0, 0, 0], ["Se", "1d", "1/3", "2/3", 0.5]]}}, "notes_on_the_results": {"notes": ["Through its 3 C and 3 Se, Zr1 shares a face with 1 Zr, edges with 9 Zr, and corners with 9 Zr (Zr–C/Se–Zr 138 to 180°). Through its 3 C, Zr2 shares edges with 3 Zr, and corners with 9 Zr (Zr–C–Zr 95 to 180°). That count leaves out Sb.", "The formation energy is relative to ω-Zr (lower in r²SCAN than its usual form), graphite, rhombohedral Sb and trigonal Se.", "No lower state came from starting with parallel or opposed spins."]}, "run_times": {"relaxation_and_ground_state": ["The learned potential PET-MAD, first guess at the structure, which DFT may not use (8 atoms): 13 s on 4 vCPUs (AMD EPYC).", "r²SCAN single point, 8 runs: from 9 s (8 atoms, 300 k-points, light settings) to 52 s (16 atoms, 200 k-points, spin-polarised, light settings) on 4 vCPUs (AMD EPYC), summing to 2.6 min.", "r²SCAN single point, 2 runs (16 atoms, spin-polarised, light settings): 14 s (150 k-points) and 19 s (200 k-points) on 16 vCPUs (AMD EPYC).", "r²SCAN relaxation (8 atoms, 363 k-points, 5 steps): 19 s on 4 vCPUs (AMD EPYC).", "r²SCAN relaxation (8 atoms, 784 k-points, 4 steps): 8 s on 16 vCPUs (AMD EPYC).", "r²SCAN single point with band energies (8 atoms, 363 k-points, bands at 144 k-points): 24 s on 4 vCPUs (AMD EPYC).", "r²SCAN single point with density of states (8 atoms, 243 k-points, 1,944-point k-mesh for the density of states): 28 s on 4 vCPUs (AMD EPYC).", "r²SCAN+SOC single point with density of states (8 atoms, 243 k-points, 1,944-point k-mesh for the density of states): 26 s on 16 vCPUs (AMD EPYC).", "Together these used 34 vCPU-minutes."]}}